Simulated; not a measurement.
{"formula": "La3(SeO3)4F", "space_group": "P6_3mc", "property": "electric field gradients and quadrupole couplings", "method": {"name": "r²SCAN", "program": "dft", "known_error": "In our tests on 74 crystals, 83 quadrupole couplings of various elements lay typically 10% from the measured ones, and within 25% four times in five, though small ones can be far off."}, "notes": ["The gradients are for atoms at rest. Vzz is the tensor's principal value of largest size. A coupling is the size of eQVzz/h, for the isotope's tabulated quadrupole moment Q (Stone, IAEA, INDC(NDS)-0833, 2021). A site's number counts its element's sites in the structure's order.", "The remaining notes are on the crystal's structure and ground state.", "The gap in r²SCAN is typically 20 to 30% too narrow, by our tests."], "values": {"sites": {"La": {"Vzz_1e21_V_per_m2": -5.43, "asymmetry": 0.37, "Vzz_axis": "at 41° to its shortest bond (to F)", "isotope": "139La", "quadrupole_coupling_size_MHz": 27.1, "highest_NQR_line_MHz": 5.72}, "Se1": {"Vzz_1e21_V_per_m2": -36.1, "asymmetry": 0.0}, "Se2": {"Vzz_1e21_V_per_m2": -35.9, "asymmetry": 0.02}, "O1": {"Vzz_1e21_V_per_m2": 13.6, "asymmetry": 0.18, "isotope": "17O", "quadrupole_coupling_size_MHz": 8.45, "highest_NQR_line_MHz": 2.52}, "O2": {"Vzz_1e21_V_per_m2": 13.7, "asymmetry": 0.09, "isotope": "17O", "quadrupole_coupling_size_MHz": 8.46, "highest_NQR_line_MHz": 2.53}, "O3": {"Vzz_1e21_V_per_m2": 13.4, "asymmetry": 0.22, "isotope": "17O", "quadrupole_coupling_size_MHz": 8.27, "highest_NQR_line_MHz": 2.46}, "F": {"Vzz_1e21_V_per_m2": -2.0, "asymmetry": 0.0}}}, "structure": {"cell": {"a": 10.752, "c": 7.313}, "sites": [["La", "6c", 0.4638, 0.5362, 0], ["Se", "2b", "1/3", "2/3", 0.4265], ["Se", "6c", 0.1567, 0.8433, 0.7675], ["O", "6c", 0.1818, 0.8182, 0.9912], ["O", "6c", 0.4157, 0.5843, 0.3222], ["O", "12d", 0.0841, 0.414, 0.6974], ["F", "2b", "1/3", "2/3", 0.9572]], "relaxed_in": "r²SCAN", "starting_structure": "a guess, made by putting other elements into another crystal's structure, and relaxing or resizing it with learned potentials"}, "ground_state": {"method": "r²SCAN", "program": "dft", "energy_above_hull_meV_per_atom": 0, "magnetic_order": "none"}, "run_times": {"this_property": ["r²SCAN single point with electric field gradients (40 atoms, 80 k-points): 28 s on 16 vCPUs (Intel Xeon)."]}}